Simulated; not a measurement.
{"formula": "Ca3Mg2Cu2P4", "space_group": "P-3m1", "property": "phonon spectrum", "method": {"name": "harmonic phonons by finite displacements in r²SCAN", "program": "The DFT code for the forces and phonopy 4.13 for the interpolation, with our own scripts for the force constants and sums", "known_error": "In our tests of r²SCAN on insulators without moments, the highest optical frequency at Γ, without any longitudinal shift, was typically 1.3% from the measured one (91 crystals) and the entropy at 298 K 1.2% (62), with nine in ten within about 6 and 4%, but one soft polar mode was 30% too low."}, "notes": ["The force constants are from frozen waves at 4 distinct wavevectors, on a superlattice that is at least 8 Å across.", "The LO–TO splitting is from Born charges and ε∞ found by perturbation theory with r²SCAN.", "The optical frequencies at Γ are without the shift of the longitudinal modes.", "On a superlattice under 10 Å across the displacements may be off by 5% or more, since it has few of the long waves on which they rest.", "The sums over the modes are given whether or not the crystal survives to each temperature, and leave out anharmonicity and thermal expansion.", "An instability between the calculated wavevectors could be missed, as could a weak one to a uniform strain.", "The Debye temperature is that of a Debye spectrum with the same mean frequency, and can lie far from the usual one, which rests on the sound waves.", "The dispersion's lines are in the reciprocal axes of the conventional cell, and run from Γ up to the wave that doubles the primitive cell. A point with * is interpolated, which is least sure for the lowest branches, and can make a real mode imaginary. At ζ = 0 the longitudinal modes have their shift for that direction. On a superlattice under 10 Å across, a low mode with * can be off by half or more, as one was in our test of HfVGe."], "values": {"has_imaginary_modes": false, "highest_frequency_cm-1": 396, "optical_frequencies_at_gamma_cm-1": [76, 76, 82, 82, 103, 112, 137, 137, 158, 158, 172, 174, 174, 178, 193, 193, 210, 240, 262, 262, 265, 265, 268, 286, 307, 343, 358, 358, 365, 365], "highest_longitudinal_frequency_at_gamma_cm-1": 389, "frequencies_at_zone_boundary_cm-1": {"A": [41, 41, 44, 44, 59, 67, 100, 100, 121, 131, 131, 158, 162, 162, 172, 172, 193, 193, 210, 218, 262, 262, 265, 265, 279, 281, 288, 307, 358, 358, 365, 365, 365], "L": [100, 110, 115, 117, 117, 136, 144, 151, 156, 156, 161, 167, 170, 178, 181, 185, 187, 199, 205, 214, 227, 229, 244, 284, 288, 293, 311, 314, 337, 351, 366, 368, 371], "M": [101, 111, 113, 116, 118, 137, 141, 156, 156, 156, 161, 162, 170, 179, 181, 183, 187, 205, 208, 209, 226, 227, 246, 284, 288, 293, 313, 313, 337, 351, 366, 368, 371]}, "dispersion_cm-1": {"(ζ, 0, 0)": {"ζ = 0": [0, 0, 0, 76, 76, 82, 82, 103, 111, 137, 137, 158, 158, 172, 174, 178, 186, 193, 193, 210, 240, 262, 265, 265, 268, 283, 286, 307, 343, 358, 365, 365, 389], "ζ = 1/4*": [82, 86, 97, 100, 101, 104, 127, 134, 150, 154, 156, 164, 165, 173, 180, 184, 195, 200, 203, 210, 217, 237, 260, 267, 273, 278, 291, 307, 313, 355, 366, 373, 395], "ζ = 1/2": [101, 111, 113, 116, 118, 137, 141, 156, 156, 156, 161, 162, 170, 179, 181, 183, 187, 205, 208, 209, 226, 227, 246, 284, 288, 293, 313, 313, 337, 351, 366, 368, 371]}, "(ζ, ζ, 0)": {"ζ = 0": [0, 0, 0, 76, 76, 82, 82, 103, 111, 137, 137, 158, 158, 172, 174, 178, 186, 193, 193, 210, 240, 262, 265, 265, 268, 283, 286, 307, 343, 358, 365, 365, 389], "ζ = 1/3*": [107, 107, 128, 132, 138, 138, 157, 164, 164, 167, 168, 168, 168, 173, 182, 182, 193, 193, 208, 208, 225, 225, 246, 296, 296, 307, 307, 307, 308, 356, 356, 366, 380], "ζ = 1/2": [101, 111, 113, 116, 118, 137, 141, 156, 156, 156, 161, 162, 170, 179, 181, 183, 187, 205, 208, 209, 226, 227, 246, 284, 288, 293, 313, 313, 337, 351, 366, 368, 371]}, "(0, 0, ζ)": {"ζ = 0": [0, 0, 0, 76, 76, 82, 82, 103, 112, 137, 137, 158, 158, 173, 174, 174, 178, 193, 193, 240, 262, 262, 265, 265, 268, 286, 288, 307, 358, 358, 365, 365, 365], "ζ = 1/4*": [21, 21, 32, 62, 62, 89, 94, 94, 118, 134, 134, 160, 160, 162, 173, 173, 193, 193, 194, 232, 262, 262, 265, 265, 273, 285, 288, 307, 358, 358, 364, 364, 365], "ζ = 1/2": [41, 41, 44, 44, 59, 67, 100, 100, 121, 131, 131, 158, 162, 162, 172, 172, 193, 193, 210, 218, 262, 262, 265, 265, 279, 281, 288, 307, 358, 358, 365, 365, 365]}}, "density_of_states": {"bin_width_cm-1": 20, "percent_of_modes": [0, 0, 0, 1, 3, 9, 7, 9, 12, 12, 7, 6, 2, 4, 7, 6, 2, 4, 7, 2]}, "mean_frequency_cm-1": 213, "mean_frequency_by_element_cm-1": {"Ca": 175, "Mg": 271, "Cu": 136, "P": 250}, "debye_temperature_of_the_mean_frequency_K": 408, "widest_gap_cm-1": 0, "zero_point_energy_meV_per_atom": 39.5, "vibrational_free_energy_meV_per_atom": {"50 K": 39, "100 K": 37, "200 K": 23, "298 K": -1, "600 K": -116, "1000 K": -327}, "vibrational_entropy_J_per_K_mol_atoms": {"50 K": 1.6, "100 K": 7.4, "200 K": 19.1, "298 K": 27.7, "600 K": 44.2, "1000 K": 56.8}, "isochoric_heat_capacity_J_per_K_mol_atoms": {"50 K": 4.4, "100 K": 12.8, "200 K": 20.3, "298 K": 22.6, "600 K": 24.3, "1000 K": 24.7}, "isochoric_specific_heat_at_298_K_J_per_g_K": 0.593, "mean_on_site_force_constant_N_per_m": {"Ca": 76, "Mg": 117, "Cu": 79, "P": 126}, "rms_displacement_along_one_axis_at_298_K_Å": {"Ca": 0.09, "Mg": 0.089, "Cu": 0.093, "P": 0.082}, "rms_displacement_along_one_axis_at_0_K_Å": {"Ca": 0.051, "Mg": 0.055, "Cu": 0.047, "P": 0.05}, "rms_displacement_by_axis_at_298_K_Å": {"Ca": {"c": 0.087, "perpendicular to c": 0.091}, "Mg": {"c": 0.091, "perpendicular to c": 0.088}, "Cu": {"c": 0.1, "perpendicular to c": 0.089}, "P": {"c": 0.091, "perpendicular to c": 0.078}}}, "structure": {"cell": {"a": 4.104, "c": 14.827}, "sites": [["Ca", "1a", 0, 0, 0], ["Ca", "2c", 0, 0, 0.2617], ["Mg", "2d", "1/3", "2/3", 0.4369], ["Cu", "2d", "1/3", "2/3", 0.8685], ["P", "2d", "1/3", "2/3", 0.1309], ["P", "2d", "1/3", "2/3", 0.6175]], "relaxed_in": "r²SCAN", "starting_structure": "a calculated one, made by putting other elements into a structure from the Materials Project or the Crystallography Open Database and relaxing it with the learned potential PET-OMat"}, "ground_state": {"method": "r²SCAN", "program": "dft", "energy_above_hull_meV_per_atom": 16, "magnetic_order": "none"}, "notes_on_the_results": {"notes": ["The zone's boundary is listed only where a wave doubles the cell. The softest mode there has 48% of its kinetic energy on Cu, 29% on Ca and 23% on P, and moves the atoms mostly perpendicular to c.", "The spectrum has no gap wider than 6 cm⁻¹.", "The remaining notes are on the crystal's structure and ground state.", "At its size, the gap in r²SCAN is typically 20 to 40% too narrow, by our tests, and can be under half the real one."]}, "run_times": {"this_property": ["r²SCAN single point (11 atoms, 288 k-points): 16 s on 4 vCPUs (AMD EPYC).", "r²SCAN single point, 42 runs: from 17 s (11 atoms, 288 k-points) to 94 s (22 atoms, 144 k-points) on 16 vCPUs, summing to 23 min.", "r²SCAN DFPT permittivity and Born charges with their ground state (11 atoms, 98 k-points, 576-point k-mesh for the density and further k-points of its own for the field's response): 52 s on 16 vCPUs (Intel Xeon).", "phonopy, phonon spectrum and thermal properties from given force constants (11 atoms): 3 s on 4 vCPUs (AMD EPYC).", "phonopy, phonon density of states from given force constants (11 atoms): 2 s on 4 vCPUs (AMD EPYC).", "phonopy, phonon dispersion from given force constants (11 atoms): 1 s on 4 vCPUs (AMD EPYC).", "Together these used 6.4 vCPU-hours."]}}